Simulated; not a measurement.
{"series": "Defects on In's site in InN, at a charge of 0, as scatterers of heat", "what_changes": "the guest", "about": "These values are gathered from the members' own records, and the series may have further members that aren't given here. A pair of members is compared in the methods that have both. The methods disagree on it if two put it in opposite orders, each by more than any stated margin, and it's otherwise too close to tell if one is within that margin. Signs are counted likewise. A percentage is null where the mean size is within the margin. Agreement between methods doesn't show that they're right.", "quantities": [{"quantity": "the thermal resistivity that 1e20 defects per cm³ add at 300 K, in m K/kW", "methods_and_checks": ["Each value is from VASP's force constants in that method, our T-matrix for one defect, and phono3py's Boltzmann equation, with our own sum over the three lowest branches. HSE06 and PBEsol take part of their force constants from r²SCAN, so the three aren't independent. Scattering by free carriers is left out, and for dopants that give them the measured added resistivity is typically four times r²SCAN's. For other impurities r²SCAN's is typically off by a factor of 1.6, either way. Both missed our pass mark of 1.5. Defects nearly always lower the conductivity, so the tally of signs says little here."], "members": [{"member": "Al", "r²SCAN": 7.51, "HSE06": 6.74, "PBEsol": 7.47}, {"member": "Ga", "r²SCAN": 5.14, "HSE06": 4.65, "PBEsol": 5.16}, {"member": "Y", "r²SCAN": 3.21, "HSE06": 2.95, "PBEsol": 3.24}, {"member": "La", "r²SCAN": 6.79, "HSE06": 5.84, "PBEsol": 7.02}], "agreement": {"all methods": {"on_each_member's_sign": {"agree": 4, "disagree": 0}, "on_each_pair's_order": {"agree": 6, "disagree": 0}}, "HSE06 against r²SCAN": {"on_each_member's_sign": {"agree": 4, "disagree": 0}, "on_each_pair's_order": {"agree": 6, "disagree": 0}, "mean_difference": -0.617, "mean_absolute_difference_as_percent_of_the_mean_size": 10.9, "mean_absolute_difference_in_changes_between_members_as_percent_of_their_mean_size": 16.2}, "PBEsol against r²SCAN": {"on_each_member's_sign": {"agree": 4, "disagree": 0}, "on_each_pair's_order": {"agree": 6, "disagree": 0}, "mean_difference": 0.06, "mean_absolute_difference_as_percent_of_the_mean_size": 1.4, "mean_absolute_difference_in_changes_between_members_as_percent_of_their_mean_size": 5.6}}}, {"quantity": "the fall in the conductivity, as a mean over directions, at 300 K with 1e20 defects per cm³, in per cent", "methods_and_checks": ["Each value is from VASP's force constants in that method, our T-matrix for one defect, and phono3py's Boltzmann equation, with our own sum over the three lowest branches. HSE06 and PBEsol take part of their force constants from r²SCAN, so the three aren't independent. Scattering by free carriers is left out, and for dopants that give them the measured added resistivity is typically four times r²SCAN's. For other impurities r²SCAN's is typically off by a factor of 1.6, either way. Both missed our pass mark of 1.5. Defects nearly always lower the conductivity, so the tally of signs says little here."], "members": [{"member": "Al", "r²SCAN": 46.1, "HSE06": 46.3, "PBEsol": 44.8}, {"member": "Ga", "r²SCAN": 36.9, "HSE06": 37.3, "PBEsol": 35.9}, {"member": "Y", "r²SCAN": 26.8, "HSE06": 27.4, "PBEsol": 26.0}, {"member": "La", "r²SCAN": 43.6, "HSE06": 42.8, "PBEsol": 43.3}], "agreement": {"margin": 1.0, "all methods": {"on_each_member's_sign": {"agree": 4, "disagree": 0}, "on_each_pair's_order": {"agree": 6, "disagree": 0}}, "HSE06 against r²SCAN": {"on_each_member's_sign": {"agree": 4, "disagree": 0}, "on_each_pair's_order": {"agree": 6, "disagree": 0}, "mean_difference": 0.1, "mean_absolute_difference_as_percent_of_the_mean_size": 1.3, "mean_absolute_difference_in_changes_between_members_as_percent_of_their_mean_size": 6.8}, "PBEsol against r²SCAN": {"on_each_member's_sign": {"agree": 4, "disagree": 0}, "on_each_pair's_order": {"agree": 6, "disagree": 0}, "mean_difference": -0.85, "mean_absolute_difference_as_percent_of_the_mean_size": 2.2, "mean_absolute_difference_in_changes_between_members_as_percent_of_their_mean_size": 5.0}}}, {"quantity": "the guest's mean stiffness against being moved alone, as a change in per cent from that of the atom that it replaces", "methods_and_checks": ["Each value is from VASP's force constants in that method, our T-matrix for one defect, and phono3py's Boltzmann equation, with our own sum over the three lowest branches. HSE06 and PBEsol take part of their force constants from r²SCAN, so the three aren't independent. Scattering by free carriers is left out, and for dopants that give them the measured added resistivity is typically four times r²SCAN's. For other impurities r²SCAN's is typically off by a factor of 1.6, either way. Both missed our pass mark of 1.5."], "members": [{"member": "Al", "r²SCAN": 15.0, "HSE06": 11.0, "PBEsol": 14.0}, {"member": "Ga", "r²SCAN": 0.0, "HSE06": -3.0, "PBEsol": -1.0}, {"member": "Y", "r²SCAN": 11.0, "HSE06": 11.0, "PBEsol": 13.0}, {"member": "La", "r²SCAN": -9.0, "HSE06": -6.0, "PBEsol": -7.0}], "agreement": {"margin": 2.0, "all methods": {"on_each_member's_sign": {"agree": 3, "disagree": 0, "too_close_to_tell": 1}, "on_each_pair's_order": {"agree": 5, "disagree": 0, "too_close_to_tell": 1}}, "HSE06 against r²SCAN": {"on_each_member's_sign": {"agree": 3, "disagree": 0, "too_close_to_tell": 1}, "on_each_pair's_order": {"agree": 5, "disagree": 0, "too_close_to_tell": 1}, "mean_difference": -1.0, "mean_absolute_difference_as_percent_of_the_mean_size": 28.6, "mean_absolute_difference_in_changes_between_members_as_percent_of_their_mean_size": 28.9}, "PBEsol against r²SCAN": {"on_each_member's_sign": {"agree": 3, "disagree": 0, "too_close_to_tell": 1}, "on_each_pair's_order": {"agree": 5, "disagree": 0, "too_close_to_tell": 1}, "mean_difference": 0.5, "mean_absolute_difference_as_percent_of_the_mean_size": 17.1, "mean_absolute_difference_in_changes_between_members_as_percent_of_their_mean_size": 14.5}}}]}